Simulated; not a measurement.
{"formula": "K3OAt", "space_group": "Pm-3m", "property": "spin–orbit splittings at the band edges", "method": {"name": "r²SCAN with spin–orbit coupling", "program": "dft", "known_error": "In our tests on 11 semiconductors with no atom heavier than tellurium, r²SCAN's split-off energies were typically 5% under the measured ones (in Carrier and Wei, arXiv:cond-mat/0403409), while its gaps are usually too narrow, and its spin splittings have had only one test against measurement (Sakano et al., arXiv:1205.3005)."}, "notes": ["The bands, and so the gap, were made self-consistent with spin–orbit coupling, with no atom moved.", "The crystal has an inversion, which with time reversal keeps every level twofold, so no band's spins are split.", "The remaining notes are on the crystal's structure and ground state.", "Nearly all the compounds of At from which the hull is built are copies of like elements' compounds, so a missing competing phase is likelier than usual.", "Spin–orbit coupling, left out unless a result names it, is strong in At. In our r²SCAN tests it raised four astatides' formation energies by 0.2 eV per At atom, lowered KAtF₄'s by as much, and narrowed the astatides' gaps by up to 0.9 eV.", "The gap in r²SCAN+rVV10 is typically 20 to 30% too narrow, by our tests."], "structure": {"cell": {"a": 5.301}, "sites": [["K", "3c", 0, 0.5, 0.5], ["O", "1b", 0.5, 0.5, 0.5], ["At", "1a", 0, 0, 0]], "relaxed_in": "r²SCAN+rVV10", "starting_structure": "a guess, made by putting other elements into another crystal's structure, with its cell estimated from like compounds, by learned potentials and a fit to DFT's volumes"}, "values": {"r²SCAN_gap_without_the_coupling_eV": 1.24, "r²SCAN_gap_with_the_coupling_eV": 1.24, "valence_top_at": "Γ", "conduction_bottom_at": "Γ", "valence_split_off_energy_eV": 0.047, "valence_spin_splitting_meV": 0, "valence_spin_splitting_coefficient_α_eV_Å": 0, "conduction_spin_splitting_meV": 0, "conduction_spin_splitting_coefficient_α_eV_Å": 0}, "ground_state": {"method": "r²SCAN+rVV10", "program": "dft", "energy_above_hull_meV_per_atom": 0, "magnetic_order": "none"}, "notes_on_the_results": {"notes": ["Without the coupling, the valence edge at Γ is a threefold level. With it, the edge there is fourfold, counting spins, and a twofold level lies 47 meV lower, which is the split-off energy.", "Without the coupling, the conduction edge isn't a threefold level that lies clear of the other bands, so it gets no split-off energy."]}, "run_times": {"this_property": ["r²SCAN single point, 2 runs (5 atoms): 3 s (54 k-points) and 5 s (256 k-points) on 4 vCPUs (AMD EPYC).", "r²SCAN single point with band energies, 2 runs (5 atoms, 54 k-points): 3 s (bands at 2 k-points) and 5 s (bands at 36 k-points) on 4 vCPUs (AMD EPYC).", "r²SCAN+SOC single point with band energies (5 atoms, 54 k-points, with a search for the band edges over many further k-points): 17 s on 16 vCPUs (AMD EPYC).", "Together these used 5.6 vCPU-minutes."]}}